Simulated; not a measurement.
{"formula": "IrPS", "space_group": "P2_13", "property": "point defect", "of": {"defect": "N on S's site"}, "method": {"name": "HSE06 supercell at one k-point, with the atoms held where r²SCAN left them after a search in PBEsol, and corrected for its size", "program": "VASP 6.6.1, with our DFT code for the band gap and the permittivities, and pydefect 0.10.1 for the correction"}, "notes": ["Charges from +1 to −1 were calculated, in a supercell of 48 atoms whose images lie 9.8 Å apart. There, at one mean-value k-point, away from Γ, VASP relaxed nine defect structures with PBEsol, and then, with r²SCAN, the best at each charge that the defect held. A relaxation stops, often at its first step in the second functional, once it is predicted to gain under 4 meV more in the first or 8 meV in the second, and that gain is counted. One that runs out of steps may have up to 50 meV left. The size correction (after Kumagai and Oba) uses a static permittivity of 15.6.", "Only the nearest neighbours are listed, so longer bonds may be left out.", "In such a compound of Ir, HSE06's gap may be too wide as well as too narrow, and the levels' depths err with it.", "The remaining notes are on the crystal's structure and ground state.", "The gap in r²SCAN is typically 20 to 30% too narrow, by our tests."], "caution": "Some of these results are doubtful; see the notes after them.", "values": {"host_band_gap_eV": 2.71, "stable_charges": [0, -1], "transition_levels": [{"charges": "0/-1", "above_valence_band_eV": 0.6, "below_conduction_band_eV": 2.11}]}, "structure": {"cell": {"a": 5.667}, "sites": [["Ir", "4a", 0.2562, 0.2562, 0.2562], ["P", "4a", 0.8616, 0.8616, 0.8616], ["S", "4a", 0.64, 0.64, 0.64]], "relaxed_in": "r²SCAN", "starting_structure": "a calculated one from the Materials Project"}, "ground_state": {"method": "r²SCAN", "program": "our DFT code", "energy_above_hull_meV_per_atom": 14, "magnetic_order": "none"}, "notes_on_the_results": {"notes": ["VASP then ran HSE06 on three of the defect's structures and on the perfect cell, with the atoms held. Those are the states that were stable in r²SCAN or might become so, and the hybrid hasn't tested any other charge. The valence-band top is the perfect cell's highest level, moved by r²SCAN's step from its k-point to the true top, and the gap of 2.7 eV is HSE06's by our DFT code. These values leave out spin–orbit coupling, which narrows the ground state's gap by 0.06 eV.", "A carrier is widely spread in the hybrid. In so small a cell its exchange with itself and the size correction then make its level too deep, so that isn't settled.", "A charge of +1 isn't counted, since its last carriers are probably the band's own, which only so small a cell holds near the defect.", "As the Fermi level rises through the gap, the defect's charge seems to go from +1 to 0, then −1. (+1/0) isn't settled, and came out 0.13 eV above the valence-band top and 2.58 eV below the conduction-band bottom. (0/−1) lies 0.60 eV above the valence-band top and 2.11 eV below the conduction-band bottom.", "Counting from the valence-band top, the study from r²SCAN's energies, in the same gap, has (0/−1) at 0.66 eV.", "At a charge of −1, it has 1 P at 1.75 Å and 3 Ir at 2.38 Å, where S had 1 P at 2.18 Å and 3 Ir at 2.41 Å. At a charge of 0, with one unpaired electron and 48% of the atoms' spin on one N, it has 1 P at 1.74 Å and 2 Ir at 2.29 Å, where S had 1 P at 2.18 Å and 3 Ir at 2.41 Å (of which 1 Ir is now 2.70 Å away), and lies 0.3 Å off the site. At a charge of +1, it has 1 P at 1.72 Å and 2 Ir at 2.18 to 2.24 Å, where S had 1 P at 2.18 Å and 3 Ir at 2.41 Å (of which 1 Ir is now 2.90 Å away), and lies 0.4 Å off the site.", "At a charge of +1 a carrier has a wide orbital, which in so small a cell gains up to 0.18 eV too much by exchange with itself, so it may be bound that much less.", "The remaining notes are on the crystal's structure and ground state.", "The crystal lies 14 meV per atom above another structure of this formula, one built by analogy with a form of IrSbS, in space group Pca2_1."], "on_the_method": {"known_error": "Only two deep acceptors' levels were checked, which were 0.06 and 0.13 eV deeper than measured."}}, "run_times": {"this_property": ["Our DFT code, r²SCAN single point (12 atoms, 54 k-points): 9 s on 4 vCPUs (Intel Xeon).", "Our DFT code, HSE06 single point with band energies (12 atoms, 54 k-points, bands at 5 k-points): 49 s on 16 vCPUs (AMD EPYC).", "Our DFT code, r²SCAN single point with band energies (12 atoms, 5×5×5 k-mesh, bands at 4 k-points): 8 s on 4 vCPUs (Intel Xeon).", "Our DFT code, r²SCAN DFPT Γ-point phonons, permittivity and Born charges with their ground state (12 atoms, 5×5×5 k-mesh, further k-points of its own for the field's response): 25 s on 16 vCPUs (AMD EPYC).", "pydefect, finite-size charge corrections, 10 runs: 2 s each on 4 vCPUs, summing to 20 s.", "Its runs, timed or not, include those on the perfect crystal, and the semilocal search for the defect's structures."]}}